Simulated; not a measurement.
{"series": "Core levels after adsorption of MgCp2 on the bare (100) faces of group IV", "what_changes": "the crystal", "about": "These values are gathered from the members' own records, and the series may have further members that aren't given here. A pair of members is compared in the methods that have both. The methods disagree on it if two put it in opposite orders, each by more than any stated margin, and it's otherwise too close to tell if one is within that margin. Signs are counted likewise. A percentage is null where the mean size is within the margin. Agreement between methods doesn't show that they're right.", "quantities": [{"quantity": "Mg 2p3/2 binding energy from the clean face's vacuum level, in eV", "methods_and_checks": ["Plane-wave PAW DFT in VASP 6.6.1, as the difference of total energies with and without a core hole, corrected on a surface for the hole's periodic images. Each functional takes the same structure, which r²SCAN+rVV10 in our DFT code relaxed, mostly from a learned potential's proposal. Each element's binding energies are tied to one measured line, so the functionals' agreement on their size shows little, and it's their changes between members that test them. The runs have a frozen core, and on our test molecules r²SCAN's 2p shifts of Al, Si, P and S were on average 6 to 7% larger than all-electron PySCF's, by up to 0.6 eV, and some metals' were off by as large a share or more. A small shift whose initial- and final-state parts nearly cancel can be off by a larger one. A member with unlike atoms of an element gives the sort that its note names. Unless the quantity names an element, that atom can be of another element from one member to the next, as the one that binds comes first. Outside metals each face has its own zero, its vacuum level, so a change of binding energy between faces includes that of their potentials, and spectra wouldn't show it as it stands. Members can differ in their site and coverage, and their own records have the known errors."], "members": [{"member": "bare Si(100), with buckled dimers (p(2×2))", "note": "2p3/2 of Mg in MgCp2, bonded to 4 C, and to 2 Si of the surface; its own record has a doubt; its sort is unchecked against measurements", "r²SCAN": 56.13, "HSE06": 56.19, "PBEsol": 55.81}, {"member": "bare Ge(100), with buckled dimers (p(2×2))", "note": "2p3/2 of Mg in MgCp2, bonded to 7 C, and to Ge of the surface; its own record has a doubt; its sort is unchecked against measurements", "r²SCAN": 55.3, "HSE06": 55.29, "PBEsol": 55.04}], "agreement": {"margin": 0.1, "all methods": {"on_each_member's_sign": {"agree": 2, "disagree": 0}, "on_each_pair's_order": {"agree": 1, "disagree": 0}}, "HSE06 against r²SCAN": {"on_each_member's_sign": {"agree": 2, "disagree": 0}, "on_each_pair's_order": {"agree": 1, "disagree": 0}, "mean_difference": 0.025, "mean_absolute_difference_as_percent_of_the_mean_size": 0.1, "mean_absolute_difference_in_changes_between_members_as_percent_of_their_mean_size": 8.4}, "PBEsol against r²SCAN": {"on_each_member's_sign": {"agree": 2, "disagree": 0}, "on_each_pair's_order": {"agree": 1, "disagree": 0}, "mean_difference": -0.29, "mean_absolute_difference_as_percent_of_the_mean_size": 0.5, "mean_absolute_difference_in_changes_between_members_as_percent_of_their_mean_size": 7.2}}}, {"quantity": "shift from free MgCp2's Mg bonded to 10 C, in eV", "methods_and_checks": ["Plane-wave PAW DFT in VASP 6.6.1, as the difference of total energies with and without a core hole, corrected on a surface for the hole's periodic images. Each functional takes the same structure, which r²SCAN+rVV10 in our DFT code relaxed, mostly from a learned potential's proposal. Each element's binding energies are tied to one measured line, so the functionals' agreement on their size shows little, and it's their changes between members that test them. The runs have a frozen core, and on our test molecules r²SCAN's 2p shifts of Al, Si, P and S were on average 6 to 7% larger than all-electron PySCF's, by up to 0.6 eV, and some metals' were off by as large a share or more. A small shift whose initial- and final-state parts nearly cancel can be off by a larger one. A member with unlike atoms of an element gives the sort that its note names. Unless the quantity names an element, that atom can be of another element from one member to the next, as the one that binds comes first. Outside metals each face has its own zero, its vacuum level, so a change of binding energy between faces includes that of their potentials, and spectra wouldn't show it as it stands. Members can differ in their site and coverage, and their own records have the known errors."], "members": [{"member": "bare Si(100), with buckled dimers (p(2×2))", "note": "2p3/2 of Mg in MgCp2, bonded to 4 C, and to 2 Si of the surface; counted from free MgCp2's Mg bonded to 10 C; its own record has a doubt; its sort is unchecked against measurements", "r²SCAN": -0.53, "HSE06": -0.47, "PBEsol": -0.69}, {"member": "bare Ge(100), with buckled dimers (p(2×2))", "note": "2p3/2 of Mg in MgCp2, bonded to 7 C, and to Ge of the surface; counted from free MgCp2's Mg bonded to 10 C; its own record has a doubt; its sort is unchecked against measurements", "r²SCAN": -1.36, "HSE06": -1.37, "PBEsol": -1.46}], "agreement": {"margin": 0.1, "all methods": {"on_each_member's_sign": {"agree": 2, "disagree": 0}, "on_each_pair's_order": {"agree": 1, "disagree": 0}}, "HSE06 against r²SCAN": {"on_each_member's_sign": {"agree": 2, "disagree": 0}, "on_each_pair's_order": {"agree": 1, "disagree": 0}, "mean_difference": 0.025, "mean_absolute_difference_as_percent_of_the_mean_size": 3.7, "mean_absolute_difference_in_changes_between_members_as_percent_of_their_mean_size": 8.4}, "PBEsol against r²SCAN": {"on_each_member's_sign": {"agree": 2, "disagree": 0}, "on_each_pair's_order": {"agree": 1, "disagree": 0}, "mean_difference": -0.13, "mean_absolute_difference_as_percent_of_the_mean_size": 13.8, "mean_absolute_difference_in_changes_between_members_as_percent_of_their_mean_size": 7.2}}}, {"quantity": "C 1s binding energy from the clean face's vacuum level, in eV", "methods_and_checks": ["Plane-wave PAW DFT in VASP 6.6.1, as the difference of total energies with and without a core hole, corrected on a surface for the hole's periodic images. Each functional takes the same structure, which r²SCAN+rVV10 in our DFT code relaxed, mostly from a learned potential's proposal. Each element's binding energies are tied to one measured line, so the functionals' agreement on their size shows little, and it's their changes between members that test them. The runs have a frozen core, and on our test molecules r²SCAN's 2p shifts of Al, Si, P and S were on average 6 to 7% larger than all-electron PySCF's, by up to 0.6 eV, and some metals' were off by as large a share or more. A small shift whose initial- and final-state parts nearly cancel can be off by a larger one. A member with unlike atoms of an element gives the sort that its note names. Unless the quantity names an element, that atom can be of another element from one member to the next, as the one that binds comes first. Outside metals each face has its own zero, its vacuum level, so a change of binding energy between faces includes that of their potentials, and spectra wouldn't show it as it stands. Members can differ in their site and coverage, and their own records have the known errors."], "members": [{"member": "bare Si(100), with buckled dimers (p(2×2))", "note": "1s of C in MgCp2, bonded to H and 2 C, and to Si of the surface; its own record has a doubt; its sort is unchecked against measurements", "r²SCAN": 289.9, "HSE06": 289.93, "PBEsol": 289.89}, {"member": "bare Ge(100), with buckled dimers (p(2×2))", "note": "1s of C in MgCp2, bonded to H and 2 C, and to Ge of the surface; its own record has a doubt; its sort is unchecked against measurements", "r²SCAN": 289.28, "HSE06": 289.28, "PBEsol": 289.3}], "agreement": {"margin": 0.1, "all methods": {"on_each_member's_sign": {"agree": 2, "disagree": 0}, "on_each_pair's_order": {"agree": 1, "disagree": 0}}, "HSE06 against r²SCAN": {"on_each_member's_sign": {"agree": 2, "disagree": 0}, "on_each_pair's_order": {"agree": 1, "disagree": 0}, "mean_difference": 0.015, "mean_absolute_difference_as_percent_of_the_mean_size": 0.0, "mean_absolute_difference_in_changes_between_members_as_percent_of_their_mean_size": 4.8}, "PBEsol against r²SCAN": {"on_each_member's_sign": {"agree": 2, "disagree": 0}, "on_each_pair's_order": {"agree": 1, "disagree": 0}, "mean_difference": 0.005, "mean_absolute_difference_as_percent_of_the_mean_size": 0.0, "mean_absolute_difference_in_changes_between_members_as_percent_of_their_mean_size": 4.8}}}, {"quantity": "shift from free MgCp2's C bonded to H, 2 C and Mg, in eV", "methods_and_checks": ["Plane-wave PAW DFT in VASP 6.6.1, as the difference of total energies with and without a core hole, corrected on a surface for the hole's periodic images. Each functional takes the same structure, which r²SCAN+rVV10 in our DFT code relaxed, mostly from a learned potential's proposal. Each element's binding energies are tied to one measured line, so the functionals' agreement on their size shows little, and it's their changes between members that test them. The runs have a frozen core, and on our test molecules r²SCAN's 2p shifts of Al, Si, P and S were on average 6 to 7% larger than all-electron PySCF's, by up to 0.6 eV, and some metals' were off by as large a share or more. A small shift whose initial- and final-state parts nearly cancel can be off by a larger one. A member with unlike atoms of an element gives the sort that its note names. Unless the quantity names an element, that atom can be of another element from one member to the next, as the one that binds comes first. Outside metals each face has its own zero, its vacuum level, so a change of binding energy between faces includes that of their potentials, and spectra wouldn't show it as it stands. Members can differ in their site and coverage, and their own records have the known errors."], "members": [{"member": "bare Si(100), with buckled dimers (p(2×2))", "note": "1s of C in MgCp2, bonded to H and 2 C, and to Si of the surface; counted from free MgCp2's C bonded to H, 2 C and Mg; its own record has a doubt; its sort is unchecked against measurements", "r²SCAN": -0.07, "HSE06": -0.08, "PBEsol": -0.19}, {"member": "bare Ge(100), with buckled dimers (p(2×2))", "note": "1s of C in MgCp2, bonded to H and 2 C, and to Ge of the surface; counted from free MgCp2's C bonded to H, 2 C and Mg; its own record has a doubt; its sort is unchecked against measurements", "r²SCAN": -0.69, "HSE06": -0.73, "PBEsol": -0.78}], "agreement": {"margin": 0.1, "all methods": {"on_each_member's_sign": {"agree": 1, "disagree": 0, "too_close_to_tell": 1}, "on_each_pair's_order": {"agree": 1, "disagree": 0}}, "HSE06 against r²SCAN": {"on_each_member's_sign": {"agree": 1, "disagree": 0, "too_close_to_tell": 1}, "on_each_pair's_order": {"agree": 1, "disagree": 0}, "mean_difference": -0.025, "mean_absolute_difference_as_percent_of_the_mean_size": 6.6, "mean_absolute_difference_in_changes_between_members_as_percent_of_their_mean_size": 4.8}, "PBEsol against r²SCAN": {"on_each_member's_sign": {"agree": 1, "disagree": 0, "too_close_to_tell": 1}, "on_each_pair's_order": {"agree": 1, "disagree": 0}, "mean_difference": -0.105, "mean_absolute_difference_as_percent_of_the_mean_size": 27.6, "mean_absolute_difference_in_changes_between_members_as_percent_of_their_mean_size": 4.8}}}, {"quantity": "shift from the substrate's own line, of a surface atom that the species has changed, in eV", "methods_and_checks": ["Plane-wave PAW DFT in VASP 6.6.1, as the difference of total energies with and without a core hole, corrected on a surface for the hole's periodic images. Each functional takes the same structure, which r²SCAN+rVV10 in our DFT code relaxed, mostly from a learned potential's proposal. Each element's binding energies are tied to one measured line, so the functionals' agreement on their size shows little, and it's their changes between members that test them. The runs have a frozen core, and on our test molecules r²SCAN's 2p shifts of Al, Si, P and S were on average 6 to 7% larger than all-electron PySCF's, by up to 0.6 eV, and some metals' were off by as large a share or more. A small shift whose initial- and final-state parts nearly cancel can be off by a larger one. A member with unlike atoms of an element gives the sort that its note names. Unless the quantity names an element, that atom can be of another element from one member to the next, as the one that binds comes first. Outside metals each face has its own zero, its vacuum level, so a change of binding energy between faces includes that of their potentials, and spectra wouldn't show it as it stands. Members can differ in their site and coverage, and their own records have the known errors."], "members": [{"member": "bare Si(100), with buckled dimers (p(2×2))", "note": "2p3/2 of surface Si bonded to 3 Si, and to C of the species; its own record has a doubt; its sort is unchecked against measurements", "r²SCAN": 0.37, "HSE06": 0.39, "PBEsol": 0.35}, {"member": "bare Ge(100), with buckled dimers (p(2×2))", "note": "3d5/2 of surface Ge bonded to 3 Ge, and to C of the species; its own record has a doubt; its sort is unchecked against measurements", "r²SCAN": 0.11, "HSE06": 0.14, "PBEsol": 0.11}], "agreement": {"margin": 0.1, "all methods": {"on_each_member's_sign": {"agree": 2, "disagree": 0}, "on_each_pair's_order": {"agree": 1, "disagree": 0}}, "HSE06 against r²SCAN": {"on_each_member's_sign": {"agree": 2, "disagree": 0}, "on_each_pair's_order": {"agree": 1, "disagree": 0}, "mean_difference": 0.025, "mean_absolute_difference_as_percent_of_the_mean_size": 10.4, "mean_absolute_difference_in_changes_between_members_as_percent_of_their_mean_size": 3.8}, "PBEsol against r²SCAN": {"on_each_member's_sign": {"agree": 2, "disagree": 0}, "on_each_pair's_order": {"agree": 1, "disagree": 0}, "mean_difference": -0.01, "mean_absolute_difference_as_percent_of_the_mean_size": 4.2, "mean_absolute_difference_in_changes_between_members_as_percent_of_their_mean_size": 7.7}}}]}